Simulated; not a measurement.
{"formula": "ZnTaO3F", "space_group": "P-1", "property": "point defect", "of": {"defect": "Cl on O's site", "site": ["O", "2i", 0.212, 0.384, 0.9021]}, "method": {"name": "r²SCAN supercell at one k-point, searched from several starting structures in PBEsol, corrected for its size, and set against HSE06's band edges", "program": "VASP 6.6.1, with our DFT code for the band edges and the permittivity, our DFT code for the search for higher spins, and pydefect 0.10.1 for the correction"}, "notes": ["Charges from +1 to −1 were calculated, in a supercell of 72 atoms whose images lie 9.9 Å apart. There, at one mean-value k-point, away from Γ, VASP relaxed twelve defect structures with PBEsol, and then, with r²SCAN, the best at each charge that the defect held. A relaxation stops, often at its first step in the second functional, once it is predicted to gain under 4 meV more in the first or 8 meV in the second, and that gain is counted. One that runs out of steps may have up to 50 meV left. The size correction (after Kumagai and Oba) uses a static permittivity of 8.0 to 17.6 by axis. Of three sites it is on the one that is lowest at a charge of +1, by 0.40 and 1.97 eV in PBEsol. Its other charges were started only there, and on another site its levels may differ.", "The remaining notes are on the crystal's structure and ground state.", "In a wide-gap oxide of Ti, V, Nb, Ta, Mo or W, the gap in r²SCAN is typically 0 to 15% below the measured edge of absorption, by our tests."], "caution": "Some of these results are doubtful; see the notes after them.", "values": {"host_band_gap_eV": 5.98, "stable_charges": [1, 0, -1], "transition_levels": [{"charges": "+1/0", "above_valence_band_eV": 4.87, "below_conduction_band_eV": 1.1}, {"charges": "0/-1", "above_valence_band_eV": 5.78, "below_conduction_band_eV": 0.19}], "formation_energy_with_fermi_level_at_valence_band_top_eV": {"+1": -2.61, "0": 2.26, "-1": 8.05}, "formation_energy_with_fermi_level_in_mid_gap_eV": 0.38, "growth_for_these_energies": {"favours_the_defect": "most", "chemical_potentials_from_elements_at_0_K_eV": {"Cl": -2.07, "O": -3.33}, "in_equilibrium_with": ["the phases into which the crystal would decompose, in its place", "elemental Zn", "solid ZnF₂ from the Materials Project", "solid ZnTa₂O₆ from the Materials Project", "solid ZnCl₂ from the Materials Project", "solid TaO₂F from our own calculations"]}, "unpaired_electrons": {"+1": 0, "0": 1, "-1": null}, "capture_of_a_carrier": {"charge_before": 0, "captures": "hole", "zero_phonon_line_eV": 4.87, "relaxation_energy_eV": 0.77, "mean_phonon_energy_meV": 80, "huang_rhys_factor": 9.6, "classical_barrier_to_nonradiative_capture_eV": 5.46, "emission_peak_if_radiative_eV": 4.1, "emission_width_at_300_K_eV": 0.61}}, "structure": {"cell": {"a": 3.788, "b": 6.655, "c": 6.503, "alpha": 69.05, "beta": 88.51, "gamma": 87.3}, "sites": [["Zn", "2i", 0.1253, 0.3488, 0.2076], ["Ta", "2i", 0.2494, 0.1603, 0.7856], ["O", "2i", 0.212, 0.384, 0.9021], ["O", "2i", 0.2431, 0.3097, 0.4955], ["O", "2i", 0.2504, 0.9191, 0.1417], ["F", "2i", 0.2679, 0.8665, 0.739]], "relaxed_in": "r²SCAN", "starting_structure": "a calculated one from the Open Quantum Materials Database"}, "ground_state": {"method": "r²SCAN", "program": "our DFT code", "energy_above_hull_meV_per_atom": 33, "magnetic_order": "none"}, "notes_on_the_results": {"notes": ["Aligned by the mean electrostatic potential, HSE06's valence-band top lies 0.87 eV below r²SCAN's, and its conduction-band bottom 0.38 eV above r²SCAN's, whose gap is 4.72 eV with the supercell's settings. These values leave out spin–orbit coupling, which narrows the ground state's gap by 0.02 eV. Unless it is said below, a deep level stays put while those edges move, so its depth changes by that edge's shift.", "At a charge of +1, it has 3 Zn at 2.30 to 2.77 Å and 1 Ta at 2.47 Å, where O had 1 Ta at 1.90 Å and 2 Zn at 1.94 to 2.06 Å, and lies 0.4 Å off the site. At a charge of 0, with one unpaired electron and 65% of the atoms' spin on one Ta, it has 3 Zn at 2.28 to 2.71 Å and 1 Ta at 2.48 Å, where O had 1 Ta at 1.90 Å and 2 Zn at 1.94 to 2.06 Å, and lies 0.4 Å off the site. At a charge of −1, it has 3 Zn at 2.28 to 2.69 Å and 1 Ta at 2.48 Å, where O had 1 Ta at 1.90 Å and 2 Zn at 1.94 to 2.06 Å, and lies 0.4 Å off the site.", "These energies put the crystal 33 meV per atom above its competing phases of other formulas, so it is taken as level with them, which narrows the chemical potentials' range or fixes them.", "Where a closed shell's last filled and first empty orbitals lay close in energy and were at least partly localised, our DFT code relaxed it in r²SCAN both without spin and as a triplet. For the charge of −1, where they lay 0.25 eV apart, the triplet puts an electron into the conduction band, and so isn't counted as a state of the defect; its total energy is 0.12 eV lower than the closed shell's. With the true, wider gap the defect might hold such a triplet, so the spin at −1 is unsure in r²SCAN. No state with opposed spins and no net moment was sought.", "At a charge of 0 the defect can capture a hole from the valence-band top, which frees 4.87 eV. The atoms then move, by 2.1 amu^½ Å in mass-weighted distance, and give 0.77 eV to phonons, so the emission peaks at 4.10 eV. Of that relaxation, 0.35 eV is the correction for the cell's size, mostly for the ions' polarisation beyond it. The motion and its forces are only those within the cell. By the forces that set off that motion, the phonons' mean energy is 80 meV, and so the Huang–Rhys factor is 9.6. That makes the band 0.59 eV wide at half its height in the cold, and 0.61 eV at 300 K. The two states' parabolas cross 5.5 eV up, which is the classical barrier to capture without light. Any error in HSE06's gap passes into these energies. Stiff modes rule the phonons' mean energy, so the Huang–Rhys factor is a lower bound. The hole is taken from its band's edge, though by this method it first traps itself in this crystal, by 0.71 eV, which would lower the zero-phonon line by as much. In our tests in GaN, this method's emission peaks were 0.15 to 0.9 eV too low.", "Cl₂, F₂ and O₂ are taken as no richer than at 1000 K and 1 bar, and all else is at 0 K. With the Fermi level less than 2.61 eV above the valence-band top its energy is below zero, so it would form until it had pushed the Fermi level back. The supercell's shape and volume were held, and the strain around this Cl reaches its images, so the formation energies may be too high or too low.", "The level (0/−1) lies inside r²SCAN's own conduction band, and would leave the gap if it moved with that edge to HSE06's. By this method, the last electron at a charge of −1 is bound hardly more deeply, if at all, than one that traps itself in the perfect crystal, which gains 0.56 eV with its self-interaction avoided. So it may belong or pass to the host, and that charge may not be stable. Only the nearest neighbours are listed, so longer bonds may be left out. In such a compound of Ta, HSE06's gap may be too wide as well as too narrow, and the levels' depths err with it. The edges' error also passes into the formation energies of charged states, and of those with a shallow or localised carrier."], "on_the_method": {"known_error": "Twenty donors' levels were 0.15 eV from measured ones on average, but the seven deeper than 0.1 eV were 0.4 off and the worst 1.4; formation energies were 0.5 eV off for Schottky and Frenkel pairs, nearly all in halides, and a like calculation of neutral oxygen vacancies was 0.8 eV off."}}, "run_times": {"this_property": ["Our DFT code, r²SCAN single point (12 atoms, 54 k-points): 10 s on 4 vCPUs (AMD EPYC).", "Our DFT code, HSE06 single point with band energies (12 atoms, 45 k-points, bands at 8 k-points): 94 s on 16 vCPUs (AMD EPYC).", "Our DFT code, r²SCAN single point with band energies (12 atoms, 128 k-points, bands at 4 k-points): 14 s on 4 vCPUs (AMD EPYC).", "Our DFT code, r²SCAN DFPT Γ-point phonons, permittivity and Born charges with their ground state (12 atoms, 54 k-points, further k-points of its own for the field's response): 24 s on 16 vCPUs (AMD EPYC).", "pydefect, finite-size charge corrections, 15 runs: 2 to 4 s each on 4 vCPUs, summing to 40 s.", "Our DFT code, r²SCAN relaxation of a supercell's atoms, to compare its spins, 2 runs (72 atoms, 1 k-point): 86 s (2 steps) and 7.9 min (spin-polarised, 7 steps) on 4 vCPUs (Intel Xeon).", "Its runs, timed or not, include those on the perfect crystal, and any on an element, but not those behind its hull of competing phases."]}}